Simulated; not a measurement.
{"formula": "C12H18MoN6O3", "space_group": "R-3", "property": "relaxed structure and formation energy", "method": {"name": "r²SCAN+rVV10", "program": "dft", "known_error": "On molecular and organic crystals with hydrogen in our tests, none with a Hubbard U, it put 14 formation energies 0.1 eV per atom below their measured enthalpies, and made volumes 5% too small, on average. Its competing phases and elements may have used any of our builds. Put on one zero, their energies agreed within 0.13 meV per atom in nine of ten, but about one magnetic run in fifty ended in another state."}, "notes": ["The hull is built from a list of measured and predicted phases of these elements, in the same method. Most of those were relaxed by a learned potential and then loosely by DFT, which in a few left the potential's cell as it was.", "In our tests the cohesive energies of 22 transition metals missed by 0.4 eV per atom on average, and a compound carries its elements' errors in proportion.", "The formation energy leaves out zero-point energy, which matters with so much hydrogen.", "The cohesive energy is relative to free atoms, and not to free molecules.", "An organic compound can lie far above the hull and still keep, since its bonds change only over high barriers.", "The groups are judged by their atoms' distances, and leave out bonds to metals.", "A label such as C1 counts that element's sites, in the structure's order.", "The formation energy is relative to bcc Mo, graphite, O₂ molecules, N₂ molecules and H₂ molecules.", "Our list of phases has no other structure of this formula, so none was compared.", "In a crystal of molecules, the gap in r²SCAN+rVV10 was typically 35 to 45% narrower than by G₀W₀ in our tests."], "values": {"formation_energy_eV_per_atom": -0.27, "energy_above_hull_meV_per_atom": 179, "cohesive_energy_eV_per_atom": 4.72, "band_gap_eV": 4.06, "gap_is_direct": false, "least_direct_gap_eV": 4.1, "density_g_per_cm3": 1.85, "volume_Å3_per_atom": 8.77, "magnetic_order": "none", "covalent_groups_of_non_metals_per_formula_unit": {"C4H6N2": 3}, "dimensions_of_bonding": 0, "is_polar": false, "nearest_neighbours_Å": {"C–H": 1.07, "C–N": 1.33, "Mo–O": 1.74}, "neighbours": {"Mo": "3 O at 1.74 Å and 3 N at 2.35 Å", "C1 and C3": "1 H at 1.07 to 1.08 Å, 1 C at 1.36 Å and 1 N at 1.37 Å (C–C–N 106 to 109°)", "C2": "1 H at 1.08 Å and 2 N at 1.33 and 1.35 Å (N–C–N 111°)", "C4": "3 H at 1.09 Å and 1 N at 1.45 Å", "O": "1 Mo at 1.74 Å", "N1": "3 C (1 at 1.35, 1 at 1.37 and 1 at 1.45 Å)", "N2": "2 C at 1.33 and 1.37 Å (106° apart) and 1 Mo at 2.35 Å", "H1, H2, H3, H4, H5 and H6": "1 C at 1.07 to 1.09 Å"}, "lowest_mixture_of_other_formulas": [{"formula": "NH3", "space_group": "P2_13", "share_of_atoms": 0.367, "formation_energy_eV_per_atom": -0.365, "structure_is_from": "the Materials Project"}, {"formula": "C", "share_of_atoms": 0.296}, {"formula": "(NH4)2MoO4", "space_group": "P2_1/c", "share_of_atoms": 0.25, "formation_energy_eV_per_atom": -1.036, "structure_is_from": "the Materials Project"}, {"formula": "NH4CH2O2N", "space_group": "Ibam", "share_of_atoms": 0.046, "formation_energy_eV_per_atom": -0.731, "structure_is_from": "the Materials Project"}, {"formula": "MoN2H2", "space_group": "R3m", "share_of_atoms": 0.042, "formation_energy_eV_per_atom": -0.564, "structure_is_from": "our own calculations"}], "energy_above_that_mixture_meV_per_atom": 179}, "structure": {"cell": {"a": 11.027, "c": 19.98}, "sites": [["Mo", "6c", 0, 0, 0.2162], ["C", "18f", 0.0103, 0.4795, 0.7162], ["C", "18f", 0.0463, 0.7697, 0.1357], ["C", "18f", 0.0373, 0.2039, 0.0806], ["C", "18f", 0.0576, 0.8254, 0.4037], ["O", "18f", 0.0832, 0.9154, 0.7494], ["N", "18f", 0.0341, 0.4429, 0.2483], ["N", "18f", 0.0793, 0.9031, 0.1346], ["H", "18f", -0.0074, 0.525, 0.0738], ["H", "18f", 0.0226, 0.3073, 0.8286], ["H", "18f", 0.0451, 0.5768, 0.3282], ["H", "18f", 0.071, 0.8614, 0.9323], ["H", "18f", 0.0518, 0.8601, 0.3533], ["H", "18f", 0.0778, 0.9088, 0.4393]], "relaxed_in": "r²SCAN+rVV10", "before_relaxation": {"source": "a measured one from the Crystallography Open Database", "space_group": "R-3", "cell": {"a": 11.61, "c": 19.431}, "sites": [["Mo", "6c", 0, 0, 0.2151], ["C", "18f", 0.0095, 0.4789, 0.7189], ["C", "18f", 0.0392, 0.7759, 0.1333], ["C", "18f", 0.0424, 0.2091, 0.0808], ["C", "18f", 0.0471, 0.8094, 0.4065], ["O", "18f", 0.0729, 0.9151, 0.7496], ["N", "18f", 0.0247, 0.4391, 0.2472], ["N", "18f", 0.0728, 0.9028, 0.132], ["H", "18f", 0.0048, 0.5502, 0.0778], ["H", "18f", 0.0232, 0.2864, 0.8367], ["H", "18f", 0.0372, 0.5798, 0.3166], ["H", "18f", 0.0465, 0.8371, 0.9322], ["H", "18f", 0.0483, 0.8411, 0.3607], ["H", "18f", 0.0611, 0.8774, 0.4391]]}}, "measured": ["Measured at an unlisted temperature: a = 11.610 Å and c = 19.431 Å (Chen et al., CrystEngComm, 2013; COD 7210583). The relaxed volume is 7.2% smaller. In the measured cell, the relaxed fractional coordinates put every atom but H within 0.18 Å of its measured place, and every H within 0.32 Å. A measured place of H is often rough, above all where it was found with X-rays, which hardly see H and put it too near the atom that it is bonded to."], "notes_on_the_results": {"notes": ["DFT reaches this structure both by itself and after a learned potential has taken the relaxation's first steps. No distortion of lower symmetry was looked for, except any that an order of spins or orbitals brings, so the crystal may be unstable against one.", "Its volume ends 7% smaller than in the measured structure from which it began. The calculation leaves out thermal and zero-point expansion.", "The strongest bonds, judged by their lengths, form separate MoC₁₂O₃N₆H₁₈ groups, and the shortest contact between those is O–H at 2.18 Å. Between atoms other than H it is C–O at 3.14 Å.", "No moments survive from a start with parallel spins.", "The band gap is indirect, from the zone-boundary point k = (0.5, 0, 0.5) to the zone-boundary point k = (0, 0, 1.5). The least direct gap lies at a point near k = (0.2, −0.17, 1.37). Here k is in the reciprocal axes of the conventional cell."]}, "run_times": {"relaxation_and_ground_state": ["The learned potential PET-MAD, first guess at the structure, which DFT may not use (80 atoms): 55 s on 4 vCPUs (AMD EPYC).", "r²SCAN+rVV10 single point, 2 runs (80 atoms, 3×3×3 k-mesh, spin-polarised): 25 to 26 s each on 16 vCPUs (Intel Xeon).", "r²SCAN+rVV10 relaxation, 3 runs (80 atoms): from 18 s (4×4×4 k-mesh, 2 steps) to 49 s (3×3×3 k-mesh, 13 steps) on 16 vCPUs (Intel Xeon), summing to 96 s.", "r²SCAN+rVV10 single point with band energies, 3 runs (80 atoms, 3×3×3 k-mesh): from 11 s (bands at 28 k-points) to 45 s (bands at 30 k-points) on 16 vCPUs, summing to 69 s.", "Together these used 61 vCPU-minutes."]}}